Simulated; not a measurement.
{"formula": "AgZnGaS3", "space_group": "Cm", "property": "point defect", "of": {"defect": "S vacancy", "site": ["S", "2a", 0.4986, 0, 0.6981]}, "method": {"name": "r²SCAN supercell at one k-point, searched from several starting structures in PBEsol, corrected for its size, and set against HSE06's band edges", "program": "VASP 6.6.1, with our DFT code for the band edges and the permittivity, and pydefect 0.10.1 for the correction", "known_error": "Seven anion vacancies' levels were 0.6 eV from measured ones on average; formation energies were 0.5 eV off for Schottky and Frenkel pairs, nearly all in halides, and a like calculation of neutral oxygen vacancies was 0.8 eV off."}, "notes": ["Charges from +2 to 0 were calculated, in a supercell of 48 atoms whose images lie 9.5 Å apart. There, at one mean-value k-point, away from Γ, VASP relaxed nine defect structures with PBEsol, and then, with r²SCAN, the best at each charge that the defect held. A relaxation stops, often at its first step in the second functional, once it is predicted to gain under 4 meV more in the first or 8 meV in the second, and that gain is counted. One that runs out of steps may have up to 50 meV left. The size correction (after Kumagai and Oba) uses a static permittivity of 8.6 to 9.4 by axis. Of three sites it is on the one that is lowest at a charge of +2, by 0.50 and 0.73 eV in PBEsol. Its other charges were started only there, and on another site its levels may differ.", "The remaining notes are on the crystal's structure and ground state.", "r²SCAN puts Cu's and Ag's filled d levels too high, so such a compound's gap is typically 0.6 to 1.1 eV too narrow, and can close."], "caution": "Some of these results are doubtful; see the notes after them.", "structure": {"cell": {"a": 12.933, "b": 3.798, "c": 5.666, "beta": 115.86}, "sites": [["Ag", "2a", 0, 0, 0], ["Zn", "2a", 0.3326, 0, 0.3155], ["Ga", "2a", 0.6638, 0, 0.6643], ["S", "2a", 0.1777, 0, 0.4378], ["S", "2a", 0.4986, 0, 0.6981], ["S", "2a", 0.8182, 0, 0.0662]], "relaxed_in": "r²SCAN", "starting_structure": "a calculated one, made by putting other elements into a structure from the Materials Project or the Crystallography Open Database and relaxing it with the learned potential PET-OMat"}, "values": {"host_band_gap_eV": 1.93, "stable_charges": [2, 0], "further_charges_may_be_stable": true, "transition_levels": [{"charges": "+2/0", "above_valence_band_eV": 0.34, "below_conduction_band_eV": 1.6}], "formation_energy_with_fermi_level_at_valence_band_top_eV": {"+2": 0.77, "0": 1.45}, "formation_energy_with_fermi_level_in_mid_gap_eV": 1.45, "growth_for_these_energies": {"favours_the_defect": "most", "chemical_potentials_from_elements_at_0_K_eV": {"S": -0.8}, "in_equilibrium_with": ["the phases into which the crystal would decompose, in its place", "elemental Ag", "solid ZnS from the Materials Project", "solid AgGaS₂ from the Materials Project", "solid ZnGa₂S₄ from the Materials Project"]}, "opposite_growth": {"chemical_potentials_from_elements_at_0_K_eV": {"S": 0.0}, "in_equilibrium_with": ["the phases into which the crystal would decompose, in its place", "elemental S"], "adds_to_formation_energy_eV": 0.8}}, "ground_state": {"method": "r²SCAN", "program": "our DFT code", "energy_above_hull_meV_per_atom": 22, "magnetic_order": "none"}, "notes_on_the_results": {"notes": ["Aligned by the mean electrostatic potential, HSE06's valence-band top lies 0.47 eV below r²SCAN's, and its conduction-band bottom 0.21 eV above r²SCAN's, whose gap is 1.25 eV with the supercell's settings. Unless it is said below, a deep level stays put while those edges move, so its depth changes by that edge's shift.", "The level (+2/0) takes more than one electron at once (negative U), and there the charge +1 lies 0.44 eV higher with its electron self-trapped (and its self-interaction taken out).", "At a charge of +2, its nearest Ga (at first 2.23 Å away) moves about 0.75 Å outwards, its nearest Zn (at first 2.29 Å away) moves about 0.65 Å outwards, and its 2 nearest Ag (at first 2.55 Å away) move about 0.5 Å outwards. At a charge of 0, its nearest Ga (at first 2.23 Å away) moves about 0.5 Å inwards, its nearest Zn (at first 2.29 Å away) moves about 0.6 Å outwards, and its 2 nearest Ag (at first 2.55 Å away) move about 0.8 Å inwards.", "These energies put the crystal 22 meV per atom above its competing phases of other formulas, which is within the functional's error, so it is taken as level with them, which narrows the chemical potentials' range or fixes them.", "The following capture's numbers are only for information, and aren't settled, since one of its two states is never stable. At a charge of +1 the defect can capture a hole from the valence-band top, which frees 0.78 eV. The atoms then move, by 7.1 amu^½ Å in mass-weighted distance, and give 0.80 eV to phonons, which is more than that, so it gives off no light. Of that relaxation, 0.08 eV is the correction for the cell's size, mostly for the ions' polarisation beyond it. The motion and its forces are only those within the cell. By the forces that set off that motion, the phonons' mean energy is 16 meV, and so the Huang–Rhys factor is 49. The two states' parabolas cross 0.00 eV up, which is the classical barrier to capture without light. Any error in HSE06's gap passes into these energies. This capture is at the level (+2/+1), 0.78 eV above the valence-band top and 1.15 eV below the conduction-band bottom. That isn't among the levels above, since the state at a charge of +1 misses being stable by 0.44 eV where it comes nearest. In that state the electron traps itself. 36% of its orbital is on one Ga, with 30% in all on three S nearby. The Ga's 3 bonds to S, of 2.18 to 2.24 Å, lengthen by 0.14 Å. The Ga moves 0.88 Å out of the plane of those three.", "No run was made at a negative charge, since the search stops where PBEsol shows no level of the defect's own for more electrons, so such a state isn't ruled out.", "A separate search, for the crystal's doping limits, found this defect lower, with a formation energy at the valence-band top of 3.19 eV at a charge of −1, though perhaps on another site. So a stable charge or a level may be missing or wrong here.", "With the Fermi level at the valence-band top, the formation energy is 1.55 eV at a charge of +1. By these runs that charge is never stable.", "The level (+2/0) lies inside r²SCAN's own valence band, and would leave the gap if it moved with that edge to HSE06's."]}, "run_times": {"this_property": ["Our DFT code, r²SCAN single point (6 atoms, 64 k-points): 4 s on 4 vCPUs (AMD EPYC 9R45).", "Our DFT code, HSE06 single point with band energies (6 atoms, 135 k-points, bands at 1 k-point): 69 s on 16 vCPUs (Intel Xeon).", "Our DFT code, r²SCAN single point with band energies (6 atoms, 135 k-points, bands at 4 k-points): 13 s on 4 vCPUs (Intel Xeon).", "Our DFT code, r²SCAN DFPT Γ-point phonons, permittivity and Born charges with their ground state (6 atoms, 200 k-points, 1,372-point k-mesh for the density and further k-points of its own for the field's response): 49 s on 16 vCPUs (AMD EPYC).", "pydefect, finite-size charge corrections, 11 runs: 2 to 5 s each on 4 vCPUs (AMD EPYC), summing to 33 s.", "Its runs, timed or not, include those on the perfect crystal, and any on an element, but not those behind its hull of competing phases."]}}